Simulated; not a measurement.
{"formula": "FeAl2I8", "space_group": "C2/m", "property": "relaxed structure and formation energy", "method": {"name": "r²SCAN+U+rVV10 (U = 2.5 eV on Fe)", "program": "our DFT code", "known_error": "On oxides and halides with a U in our tests, it missed measured formation enthalpies by 0.03 eV per atom and volumes by 2% on average. Its competing phases and elements may have used any of our builds. Put on one zero, their energies agreed within 0.13 meV per atom in nine of ten, but about one magnetic run in fifty ended in another state."}, "notes": ["The values with spin–orbit coupling rest on a further run, with no atom moved and the spins started along c. All the others leave it out. In our tests on six compounds, our DFT code and VASP differed by 0.01 eV per atom on average in the coupling's effect on the formation energy.", "The hull is built from a list of measured and predicted phases of these elements, in the same method. Most of those were relaxed by a learned potential and then loosely by DFT, which in a few left the potential's cell as it was.", "The energies of the metals with a U, and of O₂, F₂ and Cl₂, each have a shift that is fitted to measured formation enthalpies.", "A label such as I1 counts that element's sites, in the structure's order.", "The formation energy is relative to Fe's fitted energy, fcc Al and solid I₂.", "Our list of phases has no other structure of this formula, so none was compared.", "Its gap is called direct or indirect in the zone of the magnetic cell, which is twice as large as the crystal's primitive cell and folds its bands.", "In our tests on five chlorides and bromides, the gap in r²SCAN with a U was up to 1.5 eV too narrow.", "With spin–orbit coupling a gap in r²SCAN+U+rVV10 is usually too narrow, so it needn't be nearer the real one than the gap without.", "r²SCAN+U+rVV10 can choose the wrong magnetic order, or give one to a crystal that really has none."], "caution": "Some of these results are doubtful; see the notes after them.", "values": {"formation_energy_eV_per_atom": -0.656, "energy_above_hull_meV_per_atom": 0, "band_gap_eV": 2.45, "gap_is_direct": false, "least_direct_gap_eV": 2.47, "density_g_per_cm3": 4.41, "volume_Å3_per_atom": 38.54, "magnetic_order": "antiferromagnetic", "kind_of_order_is_decided_in_this_method": true, "net_moment_μB_per_formula_unit": 0.0, "formation_energy_with_spin_orbit_eV_per_atom": -0.639, "band_gap_with_spin_orbit_eV": 2.2, "dimensions_of_bonding": 1, "is_polar": false, "nearest_neighbours_Å": {"Al–I": 2.5, "Fe–I": 2.85}, "neighbours": {"Fe": "6 I (4 at 2.85 and 2 at 2.91 Å) [FeI₆ octahedron]", "Al": "4 I (1 at 2.50 and 3 at 2.57 Å) [AlI₄ tetrahedron, angles 101 to 113°]", "I1": "1 Al at 2.57 Å and 1 Fe at 2.91 Å (Al–I–Fe 123°)", "I2": "1 Al at 2.50 Å", "I3": "1 Al at 2.57 Å and 1 Fe at 2.85 Å (Al–I–Fe 84°)"}, "shortest_distances_of_other_pairs_Å": {"Fe–Al": 3.65}, "lowest_mixture_of_other_formulas": [{"formula": "AlI3", "space_group": "P2_1/c", "share_of_atoms": 0.727, "formation_energy_eV_per_atom": -0.735, "structure_is_from": "the Materials Project"}, {"formula": "FeI2", "space_group": "C2/m", "share_of_atoms": 0.273, "formation_energy_eV_per_atom": -0.431, "structure_is_from": "the Materials Project"}], "energy_above_that_mixture_meV_per_atom": -4}, "structure": {"cell": {"a": 14.387, "b": 8.677, "c": 6.797, "beta": 87.77}, "sites": [["Fe", "2a", 0, 0, 0], ["Al", "4i", 0.1724, 0, 0.3796], ["I", "4i", 0.1714, 0, 0.7573], ["I", "4i", 0.3401, 0, 0.268], ["I", "8j", 0.082, 0.2286, 0.2397]], "relaxed_in": "r²SCAN+U+rVV10 (U = 2.5 eV on Fe)", "before_relaxation": {"source": "a calculated one, made by putting other elements into a structure from the Materials Project or the Crystallography Open Database and relaxing it with the learned potential PET-OMat", "space_group": "C2/m", "cell": {"a": 14.695, "b": 10.839, "c": 6.905, "beta": 91.34}, "sites": [["Fe", "2a", 0, 0, 0], ["Al", "4i", 0.1755, 0, 0.3884], ["I", "4i", 0.1686, 0, 0.7613], ["I", "4i", 0.3401, 0, 0.2993], ["I", "8j", 0.0843, 0.1822, 0.2331]]}}, "notes_on_the_results": {"notes": ["DFT reaches this structure both by itself and after a learned potential has taken the relaxation's first steps. No distortion of lower symmetry was looked for, except any that an order of spins or orbitals brings, so the crystal may be unstable against one.", "The crystal's relaxation moved far from the starting structure.", "Through its 6 I, Fe shares edges with 2 Al, and corners with 2 Al. Through its 4 I, Al shares an edge with 1 Fe, and a corner with 1 Fe.", "The strongest bonds, judged by their lengths, form chains, and the shortest contact between those is I–I at 4.20 Å.", "Occupations of the d shells' natural orbitals, out of 1 for each spin, with U = 2.5 eV on Fe: Fe, majority 1.00 × 5 and minority 0.98, 0.16, 0.12, 0.03 × 2.", "The electrons with a U may settle in several states, and this is the lowest that a search found in this cell.", "Its band edges weren't searched for again with spin–orbit coupling, so its gap with that may be too wide."]}, "run_times": {"relaxation_and_ground_state": ["Our DFT code, r²SCAN+U+rVV10 single point, 11 runs (11 atoms): from 13 s (24 k-points, light settings) to 69 s (24 k-points, spin-polarised) on 4 vCPUs (Intel Xeon), summing to 8.2 min.", "Our DFT code, r²SCAN+U+rVV10 single point, 13 runs (spin-polarised, light settings): from 13 s (22 atoms, 12 k-points) to 38 s (22 atoms, 30 k-points) on 16 vCPUs (Intel Xeon), summing to 5.0 min.", "Our DFT code, r²SCAN+U+rVV10 search for the lowest filling of the orbitals, 3 runs (spin-polarised, light settings): from 2.5 min (22 atoms, 4 k-points) to 3.4 min (11 atoms, 9 k-points) on 4 vCPUs (Intel Xeon), summing to 9.0 min.", "Our DFT code, r²SCAN+U+rVV10 relaxation, 6 runs (spin-polarised): from 17 s (11 atoms, 24 k-points, 2 steps) to 2.2 min (11 atoms, 90 k-points, 2 steps) on 16 vCPUs (Intel Xeon), summing to 5.5 min.", "Our DFT code, r²SCAN+U+rVV10 single point with band energies, 3 runs (22 atoms, spin-polarised): from 27 s (45 k-points, bands at 22 k-points) to 1.7 min (45 k-points, bands at 44 k-points) on 16 vCPUs, summing to 2.7 min.", "Our DFT code, r²SCAN+U+rVV10+SOC single point with band energies (22 atoms, 12 k-points, bands at 13 k-points): 2.1 min on 16 vCPUs (Intel Xeon).", "Together these used 5.2 vCPU-hours."]}}